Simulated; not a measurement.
{"formula": "V2O5", "space_group": "C2/m", "property": "core-level shift in X-ray photoemission", "of": {"line": "V 2p", "reference": "vanadium, in space group 229"}, "method": {"name": "r²SCAN without spin–orbit coupling, with a core electron taken out of one atom in a supercell of 42 atoms, and the valence electrons relaxed (ΔSCF). Our own script subtracts the reference crystal's result", "program": "VASP 6.6.1, with our DFT code and pydefect 0.10.1 for a charged supercell's images", "known_error": "In our tests on 16 lines of oxides with a gap, 11 shifts were 0.4 to 1.5 eV above the measured ones, by 1.1 on average, and the others, which were Ti's and those of the narrow-gap Bi₂O₂Se, were up to 0.8 below them."}, "notes": ["The hole leaves the supercell charged. The screening part includes a correction of +0.50 eV for its periodic images, with the electrons' permittivity of 4.0 to 6.2 that our DFT code gives in r²SCAN.", "Counted from the valence band's top, as the known error's measurements of such crystals are too, a shift tells as much of that top as of the atom's charge. Counted from the Fermi level, as most spectra are, the line would lie higher by up to that top's real distance from the conduction band. The top is r²SCAN's, whose error differs between kinds of state, so a small shift between two crystals with unlike tops may be the functional's.", "A positive shift is a higher binding energy than the reference's. The initial-state part is from the level's depth in the ground state, and the screening part is positive where the hole is screened less well than in the reference. Satellites, vibrations and surfaces are left out.", "The level's depth is from the crystal's own cell, and the screening part from two runs of the supercell with the same settings, with the hole and without. There the hole's atom is a species of its own, and the others may have softer PAW files.", "The reference was calculated at its measured structure.", "The remaining notes are on the crystal's structure and ground state.", "The gap in r²SCAN+rVV10 is typically 20 to 30% too narrow, by our tests."], "caution": "The crystal's structure or ground state is in some doubt; see the notes after the results.", "values": {"binding_energy_from_the_valence_band_top_eV": 514.69, "binding_energy_shift_eV": 2.59, "initial_state_part_eV": 0.87, "screening_part_eV": 1.72, "counted_from": "the valence band's top", "reference_counted_from": "the Fermi level"}, "structure": {"cell": {"a": 11.509, "b": 3.539, "c": 4.241, "beta": 90.38}, "sites": [["V", "4i", 0.1483, 0, 0.1091], ["O", "2a", 0, 0, 0], ["O", "4i", 0.1467, 0, 0.4811], ["O", "4i", 0.3186, 0, 0.9988]], "relaxed_in": "r²SCAN+rVV10", "starting_structure": "a calculated one from the Materials Project"}, "ground_state": {"method": "r²SCAN+rVV10", "program": "our DFT code", "energy_above_hull_meV_per_atom": 15, "magnetic_order": "none"}, "notes_on_the_results": {"notes": ["The remaining notes are on the crystal's structure and ground state.", "The crystal's relaxation began in space group P-1 with 14 atoms in the primitive cell, and ended within 0.03 Å of the higher symmetry of space group C2/m.", "The crystal lies 15 meV per atom above another structure of this formula, one from our own calculations in space group P4/n."]}, "run_times": {"this_property": ["Our DFT code, r²SCAN DFPT permittivity and Born charges with their ground state (7 atoms, 192 k-points, further k-points of its own for the field's response): 12 s on 16 vCPUs (AMD EPYC).", "pydefect, image-charge correction: 1 s on 4 vCPUs (AMD EPYC).", "Its runs, timed or not, include those on its reference."]}}